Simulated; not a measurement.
{"material": "amorphous SiO₂/largely crystalline HfO₂ with an oxide layer of 50% Ce and 50% Nb", "family": "dipole layers between amorphous silica and largely crystalline hafnia", "design": {"dopant": "Nb", "codopant": "Ce", "share": 50}, "added_cations_1e14_per_cm2": {"Ce": 3.63, "Nb": 3.63}, "method": "Learned potentials made this structure. NEP89 quenched the two films, and PET-MAD relaxed them, and then, with every mass set to 25 u, melted the middle of the stack at 5000 K, held it at 3200 K for 4.5 ps, cooled it to 1400 K in 9 ps and then to 100 K, and relaxed it. r²SCAN at 500 eV (PAW, Γ point, dipole correction) then relaxed it for up to 12 steps, towards 0.12 eV/Å. Atoms tagged 0 stayed where the potentials put them, and those tagged 2 moved as one body. The undoped stacks' and crystalline oxides' values were calculated beforehand in the DFT code, with the same PAW files. A threshold shift is the vacuum step of a blank, which is the same stack with a layer of HfO₂, less this stack's.", "check_against_measurements": "This method missed its check: for six elements, differences between mean shifts were 0.32 V off, where 0.25 was allowed and predicting no change gives 0.44. That supports a large change's direction, and not its size. The other quantities are unchecked. No measured shift was compared for Ce. No measured shift was compared for Nb.", "limits": "There is no silicon channel, gate metal or fixed charge, and the layer was put at the interface by hand. The potentials have no explicit long-range electrostatics. PET-MAD's energies favour large dipoles more than r²SCAN's do, so it probably exaggerates differences between layers. The slab's free faces can set its gap. The melt's height is fixed by an assumed volume for each oxide, which the added thickness mostly repeats.", "note": "This is one small glass. Its step scatters from glass to glass by 0.6 to 1.2 V, depending on the layer, so only the mean of many is a prediction. A state's shares are as the DFT code divides it among the atoms, and another division would give other shares.", "zero_of_the_shifts": "The blank only adds HfO₂ to HfO₂, which should shift nothing, yet its vacuum step lies 0.26 ± 0.05 V from that of the stack with no layer, for an unknown cause. So the zero of these shifts is unsure by about that much, and those from the blank were mostly more negative than the measured ones.", "threshold_shift_of_all_cells_V": {"mean": -0.477, "standard_error": 0.052, "cells": 123, "mean_from_the_stack_with_no_layer": -0.204}, "r2SCAN": {"vacuum_step_hafnia_less_silica_eV": -1.88, "slab_gap_eV": 1.387, "highest_filled_state_shares": {"O": 0.95, "Si": 0.0, "Hf": 0.04, "Nb": 0.0, "Ce": 0.0}, "lowest_empty_state_shares": {"O": 0.03, "Si": 0.0, "Hf": 0.0, "Nb": 0.0, "Ce": 0.96}, "threshold_shift_V": 0.055, "largest_force_left_eV_per_angstrom": 0.498, "dopants": {"Ce": {"effective_coordination_number": 4.81, "oxygen_bond_angstrom": 2.235, "share_of_its_oxygens_on_Si": 0.5, "share_of_its_oxygens_on_Hf": 0.22}, "Nb": {"effective_coordination_number": 4.34, "oxygen_bond_angstrom": 1.902, "share_of_its_oxygens_on_Si": 0.11, "share_of_its_oxygens_on_Hf": 0.56}}, "Si_O_Si_bridges": 42, "oxygens_on_one_Si": 12, "O_O_bonds": 0}, "structure_from_the_learned_potentials": {"cell_angstrom": [10.5, 10.5, 30.0], "elements": "O Si O O O O O O Si Si O O O Si O O O Si O O Si O O O Si Si O Si Si Si Si O O O O O O Si Si O Si O Si O O O O O Si Si O O O Si O O O Si O O Si O Si O O Si Si O O O O O Hf O O O Hf O O O O O O O O O Hf O Hf O O O O O O O Hf O O O O O Hf O Hf O O O Hf O Hf Hf Hf O O O Hf O Hf Hf O O O Hf Hf O Hf O Hf O O Hf O O O Hf O Hf Hf Hf O Hf O O Nb O Ce O O Ce O Ce O O Nb O O Nb O O O O O O O Ce O Nb O O", "tags": "11000011000111110101000110110001100010001001010111000100100101010110100021211122221122221212212211122111121222221212111121122122212211111212211111111111111111111111111111", "positions_angstrom": [[6.409, 1.185, 15.243], [0.692, 1.248, 9.562], [7.84, 9.416, 5.946], [8.157, 5.403, 7.736], [1.144, 0.239, 6.193], [3.814, 4.537, 5.934], [7.138, 8.984, 10.483], [6.788, 0.995, 9.953], [5.002, 1.686, 6.469], [2.759, 5.348, 6.896], [5.724, 2.92, 5.723], [3.148, 10.441, 12.594], [4.68, 10.014, 10.396], [4.613, 10.062, 12.041], [9.619, 9.653, 14.99], [9.593, 1.856, 14.823], [7.448, 3.324, 9.244], [9.825, 3.595, 11.282], [1.737, 1.59, 8.315], [5.214, 8.66, 12.604], [8.158, 5.497, 6.108], [0.932, 2.723, 5.995], [3.029, 6.828, 6.315], [9.347, 4.752, 10.192], [0.05, 7.739, 11.766], [9.995, 9.21, 8.999], [10.003, 8.414, 10.383], [1.716, 5.113, 12.202], [6.322, 9.556, 6.512], [4.019, 7.942, 6.931], [8.679, 4.283, 8.786], [5.097, 5.534, 10.354], [1.007, 6.434, 11.576], [1.177, 5.092, 6.795], [6.14, 9.698, 8.13], [0.122, 8.522, 5.95], [1.674, 4.28, 18.852], [4.744, 5.787, 8.793], [5.435, 4.437, 6.177], [9.903, 0.354, 9.048], [8.402, 8.793, 15.639], [5.652, 0.36, 5.852], [0.051, 3.935, 6.573], [4.965, 3.997, 12.806], [9.838, 3.474, 7.968], [5.055, 2.977, 10.394], [8.956, 8.503, 7.986], [1.472, 0.362, 10.679], [1.591, 10.318, 12.198], [6.162, 2.361, 9.374], [4.578, 7.365, 8.367], [5.369, 8.294, 6.099], [9.338, 4.465, 5.619], [9.732, 0.455, 13.995], [8.583, 6.984, 5.708], [2.973, 9.179, 6.84], [0.083, 2.491, 10.369], [1.333, 9.26, 6.797], [5.412, 1.902, 8.014], [0.441, 4.1, 12.358], [9.041, 8.372, 6.364], [5.717, 0.67, 12.545], [1.845, 1.586, 6.696], [9.18, 7.574, 12.617], [5.596, 4.886, 7.74], [4.491, 4.253, 11.267], [6.168, 10.006, 9.707], [3.397, 1.702, 6.286], [1.107, 8.801, 12.382], [3.217, 5.222, 8.479], [0.969, 8.95, 8.354], [6.674, 5.241, 5.479], [6.596, 7.808, 24.095], [2.356, 9.267, 16.941], [0.052, 6.069, 24.468], [1.85, 0.989, 18.782], [8.158, 9.526, 19.137], [9.121, 4.379, 19.089], [2.494, 9.566, 24.515], [5.299, 9.557, 24.465], [2.812, 4.31, 22.691], [0.093, 4.321, 22.505], [4.238, 9.707, 20.645], [4.369, 1.192, 18.778], [2.495, 6.06, 24.509], [8.068, 0.811, 22.704], [6.594, 0.809, 24.092], [7.74, 9.562, 24.521], [0.239, 4.284, 20.392], [0.099, 0.812, 22.508], [8.464, 7.15, 15.658], [0.044, 2.573, 24.459], [2.818, 0.81, 22.7], [7.142, 2.767, 17.338], [5.349, 7.802, 22.506], [8.071, 7.815, 22.71], [3.159, 9.899, 18.691], [1.515, 6.052, 20.689], [4.477, 2.81, 16.375], [5.342, 4.307, 22.499], [2.488, 2.565, 24.51], [3.992, 7.821, 18.842], [5.672, 0.866, 20.369], [1.553, 9.377, 20.056], [2.878, 2.67, 19.286], [0.101, 7.826, 22.515], [4.181, 6.125, 20.844], [8.065, 4.316, 22.698], [3.933, 6.06, 22.982], [7.736, 2.562, 24.51], [9.183, 6.065, 22.994], [1.345, 4.314, 24.088], [2.894, 5.962, 19.177], [5.348, 0.804, 22.504], [0.711, 7.265, 15.343], [5.298, 6.053, 24.46], [5.432, 7.897, 20.357], [4.226, 4.342, 18.946], [0.334, 7.759, 20.362], [8.168, 6.174, 19.186], [5.293, 2.56, 24.457], [3.269, 6.252, 16.663], [1.24, 7.066, 18.437], [1.35, 7.815, 24.098], [1.345, 0.814, 24.093], [6.679, 5.974, 20.489], [3.934, 9.561, 22.987], [7.74, 6.058, 24.519], [9.178, 2.566, 22.985], [6.717, 7.841, 18.774], [0.05, 9.573, 24.479], [3.929, 2.561, 22.98], [4.22, 2.572, 20.897], [6.942, 0.721, 18.735], [9.555, 9.512, 20.882], [8.433, 2.383, 18.858], [9.47, 6.085, 20.885], [6.59, 4.31, 24.087], [0.42, 0.714, 20.352], [9.187, 9.566, 22.999], [2.819, 7.813, 22.703], [5.53, 4.305, 20.465], [1.487, 2.559, 20.728], [5.786, 6.265, 15.422], [7.602, 5.409, 15.749], [6.748, 9.568, 20.653], [7.354, 8.8, 12.577], [7.213, 5.435, 17.551], [8.003, 9.318, 17.098], [5.604, 8.068, 16.636], [10.119, 2.606, 17.555], [6.947, 2.265, 13.253], [6.761, 2.75, 20.239], [8.452, 0.338, 13.009], [5.787, 1.556, 16.878], [9.333, 7.805, 18.967], [7.021, 3.998, 14.678], [1.799, 7.493, 16.651], [2.507, 5.33, 13.624], [0.661, 0.638, 13.252], [2.864, 4.455, 11.234], [9.464, 4.702, 15.737], [9.496, 2.48, 20.78], [4.984, 9.952, 17.133], [6.98, 8.926, 14.818], [3.836, 4.533, 15.021], [9.489, 0.603, 18.949], [10.499, 3.183, 15.888], [1.791, 3.52, 15.66], [8.517, 3.073, 12.08]]}, "structure_after_r2SCAN": {"cell_angstrom": [10.5, 10.5, 30.0], "elements": "O Si O O O O O O Si Si O O O Si O O O Si O O Si O O O Si Si O Si Si Si Si O O O O O O Si Si O Si O Si O O O O O Si Si O O O Si O O O Si O O Si O Si O O Si Si O O O O O Hf O O O Hf O O O O O O O O O Hf O Hf O O O O O O O Hf O O O O O Hf O Hf O O O Hf O Hf Hf Hf O O O Hf O Hf Hf O O O Hf Hf O Hf O Hf O O Hf O O O Hf O Hf Hf Hf O Hf O O Nb O Ce O O Ce O Ce O O Nb O O Nb O O O O O O O Ce O Nb O O", "tags": "11000011000111110101000110110001100010001001010111000100100101010110100021211122221122221212212211122111121222221212111121122122212211111212211111111111111111111111111111", "positions_angstrom": [[6.719, 1.222, 15.069], [0.719, 1.23, 9.551], [7.84, 9.416, 5.946], [8.157, 5.403, 7.736], [1.144, 0.239, 6.193], [3.814, 4.537, 5.934], [7.236, 8.938, 10.416], [6.838, 0.974, 9.947], [5.002, 1.686, 6.469], [2.759, 5.348, 6.896], [5.724, 2.92, 5.723], [3.241, 10.366, 12.59], [4.788, 9.964, 10.457], [4.754, 10.128, 12.09], [9.976, 9.536, 14.65], [9.735, 1.825, 14.667], [7.448, 3.324, 9.244], [9.946, 3.643, 11.256], [1.737, 1.59, 8.315], [5.511, 8.86, 12.756], [8.158, 5.497, 6.108], [0.932, 2.723, 5.995], [3.029, 6.828, 6.315], [9.394, 4.763, 10.172], [0.208, 7.693, 11.674], [9.995, 9.21, 8.999], [9.996, 8.447, 10.408], [1.847, 5.176, 12.081], [6.322, 9.556, 6.512], [4.019, 7.942, 6.931], [8.679, 4.283, 8.786], [5.12, 5.528, 10.342], [1.176, 6.439, 11.313], [1.177, 5.092, 6.795], [6.14, 9.698, 8.13], [0.122, 8.522, 5.95], [2.234, 4.678, 18.443], [4.744, 5.787, 8.793], [5.435, 4.437, 6.177], [9.903, 0.354, 9.048], [8.938, 8.684, 15.605], [5.652, 0.36, 5.852], [0.051, 3.935, 6.573], [5.024, 4.079, 12.735], [9.838, 3.474, 7.968], [5.102, 2.946, 10.382], [8.956, 8.503, 7.986], [1.582, 0.308, 10.574], [1.716, 10.286, 12.092], [6.192, 2.326, 9.353], [4.578, 7.365, 8.367], [5.369, 8.294, 6.099], [9.338, 4.465, 5.619], [9.867, 0.436, 13.814], [8.583, 6.984, 5.708], [2.973, 9.179, 6.84], [0.185, 2.494, 10.391], [1.333, 9.26, 6.797], [5.412, 1.902, 8.014], [0.545, 4.201, 12.348], [9.041, 8.372, 6.364], [5.611, 0.947, 12.503], [1.845, 1.586, 6.696], [9.427, 7.389, 12.612], [5.596, 4.886, 7.74], [4.527, 4.228, 11.195], [6.238, 9.973, 9.704], [3.397, 1.702, 6.286], [1.241, 8.77, 12.287], [3.217, 5.222, 8.479], [0.969, 8.95, 8.354], [6.674, 5.241, 5.479], [7.236, 8.242, 23.687], [2.894, 9.552, 16.555], [0.692, 6.504, 24.061], [2.45, 1.379, 18.368], [8.772, 9.967, 18.777], [9.735, 4.814, 18.615], [3.134, 10.0, 24.108], [5.939, 9.991, 24.057], [3.453, 4.744, 22.284], [0.733, 4.755, 22.097], [4.835, 10.099, 20.255], [4.961, 1.558, 18.444], [3.135, 6.494, 24.102], [8.709, 1.245, 22.296], [7.235, 1.243, 23.684], [8.381, 9.996, 24.114], [0.838, 4.724, 19.977], [0.74, 1.246, 22.1], [8.654, 7.146, 16.289], [0.685, 3.007, 24.051], [3.458, 1.245, 22.293], [7.663, 3.166, 16.877], [5.99, 8.236, 22.099], [8.711, 8.249, 22.303], [3.718, 10.257, 18.29], [2.128, 6.451, 20.324], [4.798, 2.989, 16.248], [5.982, 4.741, 22.091], [3.129, 2.999, 24.103], [4.583, 8.158, 18.435], [6.263, 1.291, 20.014], [2.149, 9.796, 19.689], [3.481, 3.075, 18.877], [0.741, 8.261, 22.108], [4.814, 6.535, 20.433], [8.705, 4.751, 22.291], [4.573, 6.494, 22.574], [8.376, 2.996, 24.102], [9.823, 6.499, 22.587], [1.985, 4.748, 23.681], [3.473, 6.339, 18.803], [5.988, 1.238, 22.096], [0.753, 7.482, 15.409], [5.938, 6.487, 24.053], [6.037, 8.3, 19.995], [4.773, 4.742, 18.571], [0.918, 8.177, 19.993], [8.735, 6.609, 18.727], [5.934, 2.994, 24.05], [3.553, 6.429, 16.35], [1.818, 7.519, 18.142], [1.991, 8.249, 23.691], [1.986, 1.248, 23.685], [7.351, 6.486, 20.204], [4.574, 9.995, 22.579], [8.381, 6.492, 24.112], [9.818, 3.0, 22.577], [7.282, 8.261, 18.404], [0.691, 10.007, 24.072], [4.569, 2.995, 22.573], [4.852, 3.005, 20.484], [7.504, 1.173, 18.315], [10.178, 9.961, 20.492], [9.005, 2.834, 18.507], [10.075, 6.496, 20.446], [7.231, 4.744, 23.679], [1.044, 1.136, 19.948], [9.827, 10.0, 22.591], [3.459, 8.247, 22.296], [6.208, 4.808, 19.977], [2.09, 2.967, 20.314], [6.155, 6.337, 15.437], [7.662, 5.17, 15.912], [7.352, 10.01, 20.267], [7.676, 8.702, 12.467], [7.25, 5.467, 17.776], [8.615, 9.736, 16.778], [6.109, 8.303, 16.429], [10.586, 3.002, 17.059], [7.024, 2.336, 13.145], [7.369, 3.169, 19.839], [8.553, 0.307, 12.864], [6.233, 1.823, 16.683], [9.915, 8.264, 18.619], [6.844, 4.057, 14.65], [2.199, 7.803, 16.329], [2.701, 5.584, 13.41], [0.77, 0.686, 13.044], [2.906, 4.346, 11.156], [9.465, 4.771, 15.242], [10.096, 2.947, 20.363], [5.497, 10.26, 16.929], [7.529, 8.695, 14.711], [4.059, 4.658, 14.794], [10.058, 1.072, 18.587], [10.711, 3.358, 15.326], [2.037, 3.639, 15.104], [8.671, 3.131, 12.092]]}, "run_times": ["melt and quench of 2 cells with the learned potential PET-MAD, 64 runs (170 atoms): 2,594 to 6,460 s each on 4 vCPUs (AMD EPYC, Intel Xeon).", "r²SCAN relaxation, 128 runs (170 atoms): 470 to 13,228 s each on 16 vCPUs (AMD EPYC, Intel Xeon).", "HSE06 single point, 4 runs (170 atoms): 803 to 1,091 s each on 16 vCPUs (AMD EPYC)."]}